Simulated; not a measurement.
{"material": "amorphous SiO₂/largely crystalline HfO₂ with an oxide layer of 50% Nb and 50% Sc", "family": "dipole layers between amorphous silica and largely crystalline hafnia", "design": {"dopant": "Sc", "codopant": "Nb", "share": 50}, "added_cations_1e14_per_cm2": {"Nb": 3.63, "Sc": 3.63}, "method": "Learned potentials made this structure. NEP89 quenched the two films, and PET-MAD relaxed them, and then, with every mass set to 25 u, melted the middle of the stack at 5000 K, held it at 3200 K for 4.5 ps, cooled it to 1400 K in 9 ps and then to 100 K, and relaxed it. r²SCAN at 500 eV (PAW, Γ point, dipole correction) then relaxed it for up to 12 steps, towards 0.12 eV/Å. Atoms tagged 0 stayed where the potentials put them, and those tagged 2 moved as one body. The undoped stacks' and crystalline oxides' values were calculated beforehand in the DFT code, with the same PAW files. A threshold shift is the vacuum step of a blank, which is the same stack with a layer of HfO₂, less this stack's.", "check_against_measurements": "This method missed its check: for six elements, differences between mean shifts were 0.32 V off, where 0.25 was allowed and predicting no change gives 0.44. That supports a large change's direction, and not its size. The other quantities are unchecked. No measured shift was compared for Nb. Measured with Sc alone, in other stacks: −0.05 V for a whole film of its oxide, with fixed charge taken out (Adachi et al., ECS Transactions 11(4), 157, 2007).", "limits": "There is no silicon channel, gate metal or fixed charge, and the layer was put at the interface by hand. The potentials have no explicit long-range electrostatics. PET-MAD's energies favour large dipoles more than r²SCAN's do, so it probably exaggerates differences between layers. The slab's free faces can set its gap. The melt's height is fixed by an assumed volume for each oxide, which the added thickness mostly repeats.", "note": "This is one small glass. Its step scatters from glass to glass by 0.6 to 1.2 V, depending on the layer, so only the mean of many is a prediction. A state's shares are as the DFT code divides it among the atoms, and another division would give other shares.", "zero_of_the_shifts": "The blank only adds HfO₂ to HfO₂, which should shift nothing, yet its vacuum step lies 0.26 ± 0.05 V from that of the stack with no layer, for an unknown cause. So the zero of these shifts is unsure by about that much, and those from the blank were mostly more negative than the measured ones. This layer's mean shift is negative from the blank and positive from the stack with no layer, so the calculation doesn't show which way it moves a threshold.", "threshold_shift_of_all_cells_V": {"mean": -0.1, "standard_error": 0.065, "cells": 128, "mean_from_the_stack_with_no_layer": 0.164}, "r2SCAN": {"vacuum_step_hafnia_less_silica_eV": -0.588, "slab_gap_eV": 2.885, "highest_filled_state_shares": {"Si": 0.0, "O": 0.94, "Hf": 0.06, "Nb": 0.0, "Sc": 0.0}, "lowest_empty_state_shares": {"Si": 0.01, "O": 0.33, "Hf": 0.06, "Nb": 0.59, "Sc": 0.01}, "threshold_shift_V": -0.83, "largest_force_left_eV_per_angstrom": 0.164, "dopants": {"Nb": {"effective_coordination_number": 5.13, "oxygen_bond_angstrom": 1.955, "share_of_its_oxygens_on_Si": 0.26, "share_of_its_oxygens_on_Hf": 0.63}, "Sc": {"effective_coordination_number": 4.57, "oxygen_bond_angstrom": 2.056, "share_of_its_oxygens_on_Si": 0.61, "share_of_its_oxygens_on_Hf": 0.39}}, "Si_O_Si_bridges": 41, "oxygens_on_one_Si": 14, "O_O_bonds": 0}, "structure_from_the_learned_potentials": {"cell_angstrom": [10.5, 10.5, 29.0], "elements": "Si O O Si Si Si Si O O Si Si O Si O O O O O O Si O O Si O O O O Si O Si O Si O O O O O O Si O O O Si O Si O Si Si O Si O Si Si O O Si O O O O O O O Si O Si O O O O O O O O O Hf Hf Hf O O O Hf O Hf O Hf O Hf Hf Hf O O O Hf O O Hf Hf O O Hf Hf O O O Hf O O Hf O O Hf O O O O O Hf Hf O O Hf O O Hf O O Hf Hf O O O O O O O O O O O Hf O O O O Nb Sc Sc O O Nb O O Sc O O O Nb O O O Sc O O Nb O O O", "tags": "000110000011010101110110011001011111011101001111100011011110010010101010121212222212222122112112112121211122111211212122112212222111211211211122111111111111111111111111", "positions_angstrom": [[0.76, 0.581, 5.77], [4.452, 4.374, 7.936], [8.65, 3.185, 6.659], [5.736, 5.107, 11.909], [9.825, 4.663, 10.404], [4.683, 7.5, 6.469], [5.706, 1.906, 5.862], [0.191, 9.733, 6.476], [2.17, 0.05, 5.117], [8.631, 1.666, 6.07], [6.773, 7.422, 10.524], [5.177, 7.621, 10.259], [9.533, 9.768, 7.619], [1.154, 1.424, 10.172], [4.379, 6.017, 5.856], [10.247, 6.178, 10.72], [1.183, 1.844, 6.695], [3.439, 10.042, 12.365], [0.822, 3.965, 10.682], [7.9, 10.191, 11.607], [5.341, 3.475, 5.598], [5.439, 9.726, 8.851], [3.278, 6.649, 13.331], [3.704, 10.429, 7.372], [3.813, 7.754, 7.825], [5.634, 9.127, 13.537], [8.826, 3.946, 11.475], [9.352, 4.511, 7.263], [2.787, 3.875, 5.959], [1.809, 2.875, 9.973], [4.206, 8.718, 5.479], [9.206, 3.873, 13.072], [10.354, 9.905, 9.003], [8.113, 5.208, 16.336], [8.18, 9.643, 13.115], [1.747, 0.166, 18.448], [7.197, 1.58, 5.32], [6.864, 6.28, 11.7], [3.97, 4.574, 9.499], [7.546, 8.813, 10.789], [8.646, 0.603, 7.312], [5.355, 4.623, 10.371], [1.56, 3.396, 6.906], [2.054, 3.38, 8.452], [4.383, 8.516, 9.161], [3.26, 3.376, 10.559], [2.554, 9.114, 11.434], [4.472, 10.277, 13.586], [3.041, 9.034, 9.912], [7.62, 7.162, 7.618], [9.89, 1.242, 5.077], [4.726, 0.668, 8.402], [7.099, 9.396, 14.299], [4.847, 1.347, 13.316], [8.622, 8.436, 7.615], [0.191, 0.102, 10.406], [7.322, 6.766, 9.147], [4.345, 1.373, 9.757], [4.508, 5.842, 12.694], [9.582, 4.357, 8.859], [0.354, 4.46, 6.627], [1.021, 9.596, 11.378], [4.675, 0.869, 5.143], [4.265, 4.461, 6.312], [9.282, 0.41, 11.107], [3.661, 10.243, 5.747], [2.952, 5.789, 9.73], [8.454, 5.859, 7.034], [2.628, 7.612, 12.099], [5.608, 1.663, 7.479], [6.024, 3.68, 12.622], [6.298, 7.531, 6.731], [9.761, 5.148, 20.282], [6.475, 1.614, 23.921], [2.324, 1.603, 20.407], [5.037, 1.613, 22.395], [5.92, 1.62, 18.207], [10.292, 5.108, 22.391], [6.149, 10.362, 22.108], [8.92, 5.107, 23.859], [3.623, 6.868, 21.916], [10.287, 1.612, 22.392], [7.48, 8.59, 20.02], [5.034, 8.614, 22.401], [3.621, 10.366, 21.913], [7.622, 10.361, 23.493], [8.881, 3.353, 21.908], [3.162, 6.916, 19.887], [7.625, 6.86, 23.493], [7.625, 3.358, 23.491], [1.617, 3.086, 18.426], [1.723, 6.918, 18.332], [3.664, 8.618, 23.873], [8.66, 6.866, 19.811], [6.814, 0.274, 15.04], [8.875, 6.863, 21.909], [0.11, 1.59, 18.196], [8.386, 10.419, 19.815], [1.223, 8.613, 23.92], [9.325, 3.305, 18.179], [2.372, 6.863, 23.498], [8.359, 3.536, 19.883], [6.158, 3.361, 22.1], [3.954, 4.151, 18.086], [9.56, 7.425, 17.963], [3.016, 3.609, 19.909], [0.908, 3.36, 22.1], [6.48, 5.109, 23.921], [8.701, 3.103, 16.249], [4.678, 5.249, 20.248], [4.732, 8.532, 20.275], [2.374, 3.36, 23.494], [9.754, 10.178, 18.369], [10.099, 8.432, 20.29], [0.901, 6.862, 22.107], [2.232, 8.795, 20.037], [0.899, 10.364, 22.107], [5.807, 5.312, 18.595], [2.37, 10.364, 23.497], [8.916, 8.612, 23.864], [6.598, 3.516, 18.533], [2.828, 6.994, 16.646], [3.665, 1.613, 23.869], [3.63, 3.359, 21.912], [2.612, 3.312, 16.783], [6.15, 6.863, 22.11], [1.228, 5.11, 23.92], [10.286, 8.613, 22.393], [5.041, 5.11, 22.396], [4.184, 10.078, 18.144], [0.276, 3.832, 15.927], [6.875, 10.368, 18.218], [8.871, 10.363, 21.906], [4.34, 6.947, 18.012], [7.386, 1.661, 19.878], [6.476, 8.612, 23.923], [7.285, 5.343, 20.002], [3.718, 10.207, 15.013], [1.223, 1.616, 23.922], [4.744, 1.458, 19.951], [0.716, 8.74, 18.615], [4.108, 1.816, 16.942], [3.669, 5.111, 23.865], [8.915, 1.607, 23.866], [2.136, 5.23, 20.319], [3.212, 0.092, 19.912], [6.495, 2.082, 14.363], [5.93, 8.644, 18.681], [1.983, 5.624, 13.255], [8.348, 2.891, 14.043], [8.642, 6.925, 16.359], [9.559, 1.428, 16.518], [6.772, 0.841, 11.51], [5.253, 2.071, 11.397], [3.491, 7.353, 14.721], [7.009, 6.95, 17.972], [9.928, 1.607, 20.159], [0.552, 5.071, 14.614], [2.398, 5.157, 15.869], [6.75, 2.531, 16.263], [0.298, 3.598, 13.296], [1.631, 5.911, 11.149], [9.241, 5.345, 13.796], [1.724, 1.487, 16.253], [2.946, 0.132, 16.667], [7.632, 8.174, 15.27], [10.398, 6.696, 15.545], [2.0, 8.864, 16.676]]}, "structure_after_r2SCAN": {"cell_angstrom": [10.5, 10.5, 29.0], "elements": "Si O O Si Si Si Si O O Si Si O Si O O O O O O Si O O Si O O O O Si O Si O Si O O O O O O Si O O O Si O Si O Si Si O Si O Si Si O O Si O O O O O O O Si O Si O O O O O O O O O Hf Hf Hf O O O Hf O Hf O Hf O Hf Hf Hf O O O Hf O O Hf Hf O O Hf Hf O O O Hf O O Hf O O Hf O O O O O Hf Hf O O Hf O O Hf O O Hf Hf O O O O O O O O O O O Hf O O O O Nb Sc Sc O O Nb O O Sc O O O Nb O O O Sc O O Nb O O O", "tags": "000110000011010101110110011001011111011101001111100011011110010010101010121212222212222122112112112121211122111211212122112212222111211211211122111111111111111111111111", "positions_angstrom": [[0.76, 0.581, 5.77], [4.452, 4.374, 7.936], [8.65, 3.185, 6.659], [5.666, 5.275, 11.921], [9.82, 4.74, 10.389], [4.683, 7.5, 6.469], [5.706, 1.906, 5.862], [0.191, 9.733, 6.476], [2.17, 0.05, 5.117], [8.631, 1.666, 6.07], [6.748, 7.514, 10.496], [5.145, 7.675, 10.237], [9.533, 9.768, 7.619], [1.134, 1.49, 10.173], [4.379, 6.017, 5.856], [10.248, 6.265, 10.643], [1.183, 1.844, 6.695], [3.272, 10.278, 12.427], [0.813, 4.038, 10.694], [7.856, 10.311, 11.495], [5.341, 3.475, 5.598], [5.463, 9.741, 8.813], [3.242, 6.908, 13.313], [3.704, 10.429, 7.372], [3.813, 7.754, 7.825], [5.54, 9.46, 13.462], [8.75, 4.138, 11.457], [9.352, 4.511, 7.263], [2.787, 3.875, 5.959], [1.794, 2.94, 9.986], [4.206, 8.718, 5.479], [9.043, 4.257, 13.074], [10.366, 9.932, 8.984], [7.89, 5.658, 16.339], [8.119, 9.783, 13.006], [1.296, 0.731, 18.17], [7.197, 1.58, 5.32], [6.808, 6.426, 11.713], [3.945, 4.634, 9.483], [7.517, 8.914, 10.699], [8.646, 0.603, 7.312], [5.31, 4.743, 10.383], [1.56, 3.396, 6.906], [2.054, 3.38, 8.452], [4.367, 8.573, 9.14], [3.254, 3.445, 10.55], [2.55, 9.298, 11.404], [4.377, 10.593, 13.575], [3.08, 9.222, 9.888], [7.62, 7.162, 7.618], [9.89, 1.242, 5.077], [4.726, 0.668, 8.402], [7.008, 9.729, 14.18], [4.817, 1.615, 13.185], [8.622, 8.436, 7.615], [0.168, 0.171, 10.374], [7.305, 6.796, 9.15], [4.322, 1.412, 9.729], [4.438, 5.982, 12.742], [9.582, 4.357, 8.859], [0.354, 4.46, 6.627], [0.986, 9.655, 11.332], [4.675, 0.869, 5.143], [4.265, 4.461, 6.312], [9.25, 0.516, 11.019], [3.661, 10.243, 5.747], [2.917, 5.841, 9.679], [8.454, 5.859, 7.034], [2.716, 7.78, 11.979], [5.608, 1.663, 7.479], [5.995, 3.865, 12.622], [6.298, 7.531, 6.731], [9.138, 5.816, 20.232], [5.776, 2.3, 23.899], [1.548, 2.198, 20.15], [4.338, 2.299, 22.373], [5.462, 2.287, 18.158], [9.594, 5.794, 22.369], [5.45, 11.048, 22.086], [8.221, 5.793, 23.837], [2.925, 7.554, 21.893], [9.588, 2.298, 22.37], [6.876, 9.247, 20.017], [4.336, 9.3, 22.378], [2.923, 11.052, 21.89], [6.924, 11.047, 23.471], [8.183, 4.039, 21.885], [2.596, 7.588, 19.822], [6.926, 7.546, 23.471], [6.927, 4.044, 23.469], [1.207, 3.728, 18.242], [1.286, 7.704, 18.177], [2.965, 9.304, 23.851], [8.03, 7.504, 19.764], [6.885, 0.657, 14.858], [8.176, 7.549, 21.886], [-0.226, 2.252, 18.546], [7.749, 11.088, 19.816], [0.524, 9.299, 23.898], [8.888, 3.85, 18.247], [1.674, 7.549, 23.475], [7.768, 4.196, 19.858], [5.459, 4.047, 22.078], [3.499, 4.819, 18.033], [9.103, 8.036, 17.921], [2.483, 4.284, 19.817], [0.21, 4.046, 22.078], [5.782, 5.795, 23.898], [8.539, 3.54, 16.289], [4.052, 5.92, 20.226], [4.109, 9.222, 20.235], [1.675, 4.046, 23.472], [9.254, 10.903, 18.526], [9.502, 9.032, 20.25], [0.203, 7.548, 22.085], [1.617, 9.492, 20.016], [0.201, 11.05, 22.084], [5.276, 5.96, 18.606], [1.671, 11.05, 23.475], [8.217, 9.298, 23.841], [6.132, 4.207, 18.405], [2.458, 7.663, 16.527], [2.966, 2.299, 23.847], [2.932, 4.045, 21.889], [2.252, 3.908, 16.646], [5.451, 7.549, 22.087], [0.53, 5.796, 23.898], [9.588, 9.299, 22.371], [4.343, 5.796, 22.374], [3.713, 10.714, 18.127], [0.021, 4.414, 15.89], [6.362, 10.998, 18.191], [8.173, 11.049, 21.884], [3.879, 7.625, 17.978], [6.74, 2.335, 19.875], [5.777, 9.298, 23.901], [6.654, 5.965, 20.087], [3.807, 10.669, 15.081], [0.524, 2.302, 23.899], [4.075, 2.171, 19.944], [0.116, 9.387, 18.624], [3.755, 2.463, 16.96], [2.97, 5.797, 23.843], [8.217, 2.293, 23.844], [1.538, 5.894, 20.13], [2.661, 0.725, 19.785], [6.37, 2.457, 14.36], [5.391, 9.266, 18.648], [1.888, 5.953, 13.227], [8.228, 3.294, 14.095], [8.425, 7.357, 16.284], [9.649, 2.051, 16.65], [6.745, 0.963, 11.34], [5.28, 2.241, 11.296], [3.421, 7.733, 14.64], [6.558, 7.506, 18.024], [9.238, 2.313, 20.285], [0.343, 5.587, 14.536], [2.073, 5.783, 15.799], [6.581, 2.867, 16.293], [0.148, 4.066, 13.296], [1.622, 6.058, 11.114], [9.016, 5.774, 13.695], [1.708, 2.115, 15.693], [2.608, 0.723, 16.465], [7.375, 8.514, 15.203], [10.145, 7.221, 15.461], [1.723, 9.501, 16.278]]}, "run_times": ["melt and quench of 2 cells with the learned potential PET-MAD, 64 runs (168 atoms): 2,104 to 5,550 s each on 4 vCPUs (AMD EPYC, Intel Xeon).", "r²SCAN relaxation, 128 runs (168 atoms): 101 to 1,248 s each on 16 vCPUs (AMD EPYC, Intel Xeon).", "HSE06 single point, 4 runs (168 atoms): 422 to 907 s each on 16 vCPUs (AMD EPYC, Intel Xeon)."]}